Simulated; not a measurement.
{"formula": "Mn2RhPd", "space_group": "Cmmm", "property": "magnetic moments under pressure", "method": {"name": "r²SCAN, from cells of slightly less and more volume with the shape and atoms relaxed, at 0 K", "program": "dft", "known_error": "In our tests of r²SCAN on three strongly magnetic metals, the net moment's fall with pressure was within 12% of the measured one in two of them, but three times too small in YFe₂, and in 29 crystals whose d ln m/d ln V was 1 or more, another meta-GGA found no magnetic order in half, and typically differed by a factor of two in the rest."}, "notes": ["r²SCAN can give V, Cr or Mn moments that are too large, or that the real metal lacks, and may then make it far too soft. In one test, on ten metals in which a third or more of the atoms were of those elements and had at least 1 μB, three bulk moduli were 24 to 43% below the measured ones, and the rest within 18%.", "The remaining notes are on the crystal's structure and ground state.", "r²SCAN can give a metal moments that are too large, or that the real one lacks, and can choose the wrong order.", "r²SCAN's large moments on Mn made several metals' volumes over 5% too large in our tests."], "values": {"log_moment_slope_with_log_volume": 0.48, "hydrostatic_bulk_modulus_GPa": 152}, "structure": {"cell": {"a": 5.665, "b": 7.169, "c": 2.816}, "sites": [["Mn", "4e", 0.25, 0.25, 0], ["Rh", "2c", 0.5, 0, 0.5], ["Pd", "2d", 0, 0, 0.5]], "relaxed_in": "r²SCAN", "starting_structure": "a calculated one from the Alexandria database"}, "ground_state": {"method": "r²SCAN", "program": "dft", "energy_above_hull_meV_per_atom": 15, "magnetic_order": "antiferromagnetic"}, "notes_on_the_results": {"notes": ["With 2% less and more volume (steps of 0.02 in ln V), and the shape and atoms relaxed, in the same magnetic order, the pressure changes by +3.18 and −2.90 GPa, which is a bulk modulus of 152 GPa. Each 1% of volume changes a by 0.43%, b by 0.15% and c by 0.42%.", "The integral of the spin density's size, which is 2.16 μB per atom, changes by −1.00% when squeezed and by +0.94% when stretched, so d ln m/d ln V is 0.48.", "The remaining notes are on the crystal's structure and ground state.", "The crystal's relaxation began in space group P4/mmm with 4 atoms in the primitive cell, and didn't keep that symmetry."]}, "run_times": {"this_property": ["r²SCAN relaxation in a fixed cell, 8 runs (8 atoms, 9×9×9 k-mesh, spin-polarised, 1 step): 14 to 32 s each on 16 vCPUs (Intel Xeon), summing to 3.2 min."]}}